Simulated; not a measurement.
{"title": "SiH₂Cl₂(g) → SiHCl₂* + H*, at the two atoms of one dimer (bare Ge and bare Ge) on otherwise H-covered Ge(001)-2×1", "sort": "dissociative adsorption", "process": "epitaxy on Ge from the vapour, or its doping, pretreatment or contamination", "equation": "SiH₂Cl₂(g) → SiHCl₂* + H*", "surface": "H-covered Ge(001)-2×1: rows of dimers, eight to a cell. Each dangling bond bears H, except at the reacting site. The site is the two atoms of one dimer (Ge and Ge), which are bare. What it costs to uncover a site isn't counted. In the equation, * marks a group on the surface.", "molecules": ["dichlorosilane"], "series": [{"series": "dissociative adsorption, as the crystal changes (reaction: SiH₂Cl₂(g) → SiHCl₂* + H*; face: (001)-2×1; cover of the other sites: H; site: the two atoms of one dimer)", "what_changes": "the crystal", "here": "Ge, at the two atoms of one dimer (bare Ge and bare Ge)"}, {"series": "dissociative adsorption, as the reaction changes (crystal: Ge; face: (001)-2×1; cover of the other sites: H; at the two atoms of one dimer (bare Ge and bare Ge))", "what_changes": "the reaction", "here": "SiH₂Cl₂(g) → SiHCl₂* + H*"}, {"series": "dissociative adsorption, as the cover of the other sites changes (reaction: SiH₂Cl₂(g) → SiHCl₂* + H*; crystal: Ge; face: (001)-2×1; at the two atoms of one dimer (bare Ge and bare Ge))", "what_changes": "the cover of the other sites", "here": "H"}, {"series": "dissociative adsorption, as the face changes (reaction: SiH₂Cl₂(g) → SiHCl₂* + H*; crystal: Ge; cover of the other sites: H)", "what_changes": "the face", "here": "(001)-2×1, at the two atoms of one dimer (bare Ge and bare Ge)"}, {"series": "dissociative adsorption, as the site's atoms change (reaction: SiH₂Cl₂(g) → SiHCl₂* + H*; crystal: Ge; face: (001)-2×1; cover of the other sites: H; site: the two atoms of one dimer)", "what_changes": "the site's atoms", "here": "at the two atoms of one dimer (bare Ge and bare Ge)"}], "method": {"slab": "The slab has 7 atomic layers, and was built at the bulk's r²SCAN+rVV10 lattice constants. Its lowest two layers are held, as is the underside's ending of H. The top's reconstruction and cover were chosen, and weren't tested against others. For this record DFT relaxed all but the 64 held atoms of the slab's 158 (Ge₁₁₂H₄₆), in a periodic cell of 16.00 by 16.00 Å at 90° (2.56 nm²) that is 27.5 Å high.", "dft": "Plane-wave PAW DFT in our DFT code, with a cutoff of 510 eV (around which the plane waves fade out), the single k-point (0.25, 0.25), Gaussian smearing of 0.02 eV and a dipole correction. Each gas is one molecule in a box, at the same cutoff. Structures were converged on r²SCAN+rVV10's own forces, to 0.03 eV/Å unless a doubt says otherwise, by our optimiser, in which a learned potential only chooses the next point. Each energy is then a single point with a search for lower electronic states, magnetic ones included. The values in HSE06-D3(BJ), rev-vdW-DF2 and RPBE are such single points on r²SCAN+rVV10's structures, and not those methods' own minima or saddles. RPBE has no dispersion term, so can put a state that dispersion binds, as it does a large adsorbed molecule, far too high.", "search": "Paths were searched with the potential PET-MAD (PET-MAD-S 1.6, learned from r²SCAN without spin), with D3(BJ) added. From 2 choices of reacting atoms it relaxed 104 poses with the bonds half made, tried to climb from 13 of them to saddles, and drove the bonds from 10 other starts, and found 10 paths, repeats included. 3 of the lowest paths were then tried in DFT. The record gives one that runs downhill from the gas if there is one, and otherwise the lowest, preferring those without side reactions. Each saddle has a negative curvature in DFT, and was followed down on both sides. A lower path, or another reaction altogether, may exist. Any barrier between the gas and the path's start wasn't searched for in DFT.", "clusters": "A value “on a cluster” is the slab's in HSE06-D3(BJ), plus the named method's less HSE06-D3(BJ)'s on H14Cl2Ge9Si, which is cut from each structure around the reacting atoms, with H on its 12 cut bonds. A gas is its own cluster. Those runs are our DFT code's, all-electron and scalar-relativistic, with the functionals in x2c-TZVPPall with added diffuse functions, and with no counterpoise correction. Whatever the cluster leaves out, such as most of a molecule's binding by dispersion, stays the hybrid's. As a test of the cut, the change from r²SCAN+rVV10 to HSE06-D3(BJ) in the barrier differs by 0.08 eV between cluster and slab, or 18% of that value.", "zero_point_terms": "They are harmonic, from the vibrations of 11 atoms at and around the reacting bonds, with all the others held. Each is for r²SCAN+rVV10's own states, and needn't suit a method whose value is between others.", "warnings": "The optimiser's points go through the program's interface for dynamics, which can warn of a trajectory's energy whenever the search jumps to an unrelated structure. A real change of electronic state at a given structure shows against its single point, and is then listed as a doubt."}, "known_errors": ["This sort of step missed our check against measurements. Against 3 measured activation energies of hydrides' and HCl's sticking on Si(001) and Ge(001), with zero-point terms added and the lowest of our mechanisms for each, r²SCAN+rVV10 was off by 0.33 eV on average (98% of their mean size), and too low in each. On the same structures the error was 0.26 eV (77%) in HSE06-D3(BJ), 0.21 eV (62%) in rev-vdW-DF2, 0.19 eV (57%) in RPBE. An apparent activation energy of sticking is only a rough measure of the saddle's energy from the gas.", "In 94 random steps of this kind, a second search with two to four times the tries found a path more than 0.1 eV lower, or one with no barrier, in 6, where barriers averaged 1.0 eV. Six slower ones hadn't ended, and neither search can find a mechanism that wasn't among its routes.", "On our structures, mostly of non-metals, VASP's single points repeated 133 of r²SCAN+rVV10's barriers to 0.008 eV on average (1% of their mean size), and 159 reaction energies to 0.012 eV (1%). A finer k-mesh moved such values by under 0.01 eV on average (under 1%), and by 0.17 eV at most.", "Energies are electronic ones, extrapolated to no smearing, with no zero-point, thermal or entropy terms and no spin–orbit coupling. They hold for this slab and coverage, and the slab's size wasn't varied for this case."], "reacting_bonds": {"site_and_mechanism": "SiHCl₂ goes to a surface Ge atom and H to the other", "bonds_to_form": ["Si159–Ge12", "H162–Ge11"], "bonds_to_break": ["Si159–H162"]}, "outcome": "One saddle was found on the path.", "values": [{"quantity": "barrier", "definition": "The energy of the saddle less that of the adsorbed complex. The path itself starts 0.09 eV above the latter, and no barrier between those two was calculated.", "eV": {"r²SCAN+rVV10": 0.46, "HSE06-D3(BJ)": 0.55, "rev-vdW-DF2": 0.61, "RPBE": 0.52, "ωB97M-V on a cluster": 0.75}, "agreement": "The slab's 3 methods with dispersion span 0.15 eV, or 33% of r²SCAN+rVV10's value.", "zero_point_term_to_add_eV": {"r²SCAN+rVV10": -0.05}}, {"quantity": "saddle's energy from the gas", "definition": "The energy of the saddle less that of the reactants apart. It's negative where the saddle lies below the gas's level.", "eV": {"r²SCAN+rVV10": 0.05, "HSE06-D3(BJ)": -0.03, "rev-vdW-DF2": 0.22, "RPBE": 0.73, "ωB97M-V on a cluster": 0.18}, "agreement": "The slab's 3 methods with dispersion lie on both sides of zero, and span 0.25 eV. RPBE, without dispersion, has the same sign as r²SCAN+rVV10.", "zero_point_term_to_add_eV": {"r²SCAN+rVV10": -0.04}}, {"quantity": "reverse barrier", "definition": "The energy of the saddle less that of the path's end.", "eV": {"r²SCAN+rVV10": 1.86, "HSE06-D3(BJ)": 1.92, "rev-vdW-DF2": 1.63, "RPBE": 1.61, "ωB97M-V on a cluster": 2.09}, "agreement": "The slab's 3 methods with dispersion span 0.29 eV, or 16% of r²SCAN+rVV10's value.", "zero_point_term_to_add_eV": {"r²SCAN+rVV10": -0.04}}, {"quantity": "largest rise", "definition": "Each method's own largest rise from one state to a later one, between the reactants and the products, among the states that it calculated. In r²SCAN+rVV10 it's from the adsorbed complex to the saddle.", "eV": {"r²SCAN+rVV10": 0.46, "HSE06-D3(BJ)": 0.55, "rev-vdW-DF2": 0.61, "RPBE": 0.73, "ωB97M-V on a cluster": 0.75}, "agreement": "The slab's 3 methods with dispersion span 0.15 eV, or 33% of r²SCAN+rVV10's value.", "zero_point_term_to_add_eV": {"r²SCAN+rVV10": -0.05}}, {"quantity": "adsorption energy", "definition": "The energy of the adsorbed complex less that of the reactants apart. It's negative where the gas binds, before it reacts. Only places near the reacting sites were searched.", "eV": {"r²SCAN+rVV10": -0.41, "HSE06-D3(BJ)": -0.58, "rev-vdW-DF2": -0.4, "RPBE": 0.22, "ωB97M-V on a cluster": -0.57}, "agreement": "The slab's 3 methods with dispersion agree on the sign, and span 0.18 eV, or 44% of r²SCAN+rVV10's value. RPBE, without dispersion, has the opposite sign to r²SCAN+rVV10.", "zero_point_term_to_add_eV": {"r²SCAN+rVV10": 0.01}}, {"quantity": "reaction energy", "definition": "The energy of the path's end less that of the reactants apart. It's negative where the step releases energy. The product is the minimum in which this path ends, and may not be the lowest.", "eV": {"r²SCAN+rVV10": -1.81, "HSE06-D3(BJ)": -1.95, "rev-vdW-DF2": -1.41, "RPBE": -0.87, "ωB97M-V on a cluster": -1.91}, "agreement": "The slab's 3 methods with dispersion agree on the sign, and span 0.54 eV, or 30% of r²SCAN+rVV10's value. RPBE, without dispersion, has the same sign as r²SCAN+rVV10.", "zero_point_term_to_add_eV": {"r²SCAN+rVV10": 0.0}}], "rate_constants": {"about": "log₁₀ of rates in s⁻¹ over one saddle at one site, by harmonic transition-state theory. Each takes its method's energies, and r²SCAN+rVV10's quantum vibrations of the atoms that the zero-point terms cover, with those under 50 cm⁻¹ raised to that. The spread is that of the methods with dispersion. It isn't the whole error, since tunnelling, other paths, anharmonic motion and the other atoms' entropy are left out. None is given where a barrier is too low for the theory, or from a molecule that the method binds by under 3kT. They haven't been checked against measurements, and aren't rates of growth or etching.", "tables": [{"of": "From the gas over the saddle. It's for a free site and an ideal gas at 1 Torr, and holds while adsorbed molecules mostly desorb again. None is given where they would mostly fill the site.", "rates": [{"celsius": 300, "log10_per_second": {"r²SCAN+rVV10": 0.4, "HSE06-D3(BJ)": 1.1, "rev-vdW-DF2": -1.1, "RPBE": -5.6, "ωB97M-V on a cluster": -0.8}, "spread_in_decades": 2.2}, {"celsius": 400, "log10_per_second": {"r²SCAN+rVV10": 0.6, "HSE06-D3(BJ)": 1.1, "rev-vdW-DF2": -0.7, "RPBE": -4.6, "ωB97M-V on a cluster": -0.5}, "spread_in_decades": 1.8}, {"celsius": 500, "log10_per_second": {"r²SCAN+rVV10": 0.7, "HSE06-D3(BJ)": 1.2, "rev-vdW-DF2": -0.4, "RPBE": -3.8, "ωB97M-V on a cluster": -0.2}, "spread_in_decades": 1.6}]}, {"of": "From the adsorbed complex over the saddle. The molecule can desorb instead, so this doesn't rank gases by how readily they react.", "rates": [{"celsius": 300, "log10_per_second": {"r²SCAN+rVV10": 7.9, "HSE06-D3(BJ)": 7.1, "rev-vdW-DF2": 6.6, "RPBE": null, "ωB97M-V on a cluster": 5.4}, "spread_in_decades": 2.5}, {"celsius": 400, "log10_per_second": {"r²SCAN+rVV10": 8.5, "HSE06-D3(BJ)": 7.8, "rev-vdW-DF2": 7.3, "RPBE": null, "ωB97M-V on a cluster": 6.3}, "spread_in_decades": 2.2}, {"celsius": 500, "log10_per_second": {"r²SCAN+rVV10": 8.9, "HSE06-D3(BJ)": 8.3, "rev-vdW-DF2": 7.9, "RPBE": null, "ωB97M-V on a cluster": 7.0}, "spread_in_decades": 1.9}]}, {"of": "Backwards from the path's end over the saddle.", "rates": [{"celsius": 300, "log10_per_second": {"r²SCAN+rVV10": -3.2, "HSE06-D3(BJ)": -3.7, "rev-vdW-DF2": -1.2, "RPBE": -1.0, "ωB97M-V on a cluster": -5.2}, "spread_in_decades": 4.0}, {"celsius": 400, "log10_per_second": {"r²SCAN+rVV10": -0.8, "HSE06-D3(BJ)": -1.2, "rev-vdW-DF2": 0.9, "RPBE": 1.1, "ωB97M-V on a cluster": -2.5}, "spread_in_decades": 3.4}, {"celsius": 500, "log10_per_second": {"r²SCAN+rVV10": 1.0, "HSE06-D3(BJ)": 0.6, "rev-vdW-DF2": 2.5, "RPBE": 2.7, "ωB97M-V on a cluster": -0.5}, "spread_in_decades": 3.0}]}]}, "states": {"about": "All of these are r²SCAN+rVV10's, unless a key names another method. An atom's number is its place in the cell, and a bonded neighbour is any atom within about 1.3 times the sum of the covalent radii, which at a saddle can be a mere contact. Energies count from the surface before the step, with any arriving gas far away. An imaginary wavenumber is from DFT's curvature along a direction that the optimiser's model gave, so its size is a lower limit. Stiff vibrations are the harmonic ones above 1300 cm⁻¹, of the atoms around the reacting bonds alone. Bader's charges are left out where their basins were doubtful, and on a slab with covalent bonds between like atoms, where their signs can mislead. Löwdin's are on another scale, and are too positive by the electrons that their orbitals miss, as their mean shows. A slab's gap and edges are those of the whole thin slab at its k-points, surface states and underside included, so they aren't the material's own. Those points omit Γ, so they can overstate even the slab's gap, and serve only to compare states. Where a molecule has no bound empty level, its LUMO is a state of its box. The dipole is the whole cell's, and is positive where its positive end is on top.", "in_order": [{"state": "the surface before the step", "is": "a minimum", "bonded_neighbours_Å": {"Ge11": "Ge23 2.43, Ge27 2.44, Ge12 2.50", "Ge12": "Ge11 2.50, Ge28 2.52, Ge24 2.52"}, "loewdin_charges_e": {"Ge11": 0.21, "Ge12": -0.1, "mean of all atoms": 0.03}, "gap_eV": {"r²SCAN+rVV10": 1.12, "HSE06-D3(BJ)": 1.5}, "band_edges_from_the_vacuum_eV": {"r²SCAN+rVV10": {"highest_filled": -5.08, "lowest_empty": -3.97}, "HSE06-D3(BJ)": {"highest_filled": -5.24, "lowest_empty": -3.74}}, "dipole_e_Å": 0.15}, {"state": "the arriving gas", "is": "a molecule of SiH₂Cl₂", "lengths_Å": {"Si159–H162": 1.47}, "stiff_vibrations_per_cm": [2268, 2280], "bonded_neighbours_Å": {"Si159": "H162 1.47, H163 1.47, Cl160 2.04, Cl161 2.04", "H162": "Si159 1.47"}, "loewdin_charges_e": {"Si159": 0.97, "H162": -0.08, "mean of all atoms": 0.07}, "homo_lumo_gap_eV": {"r²SCAN+rVV10": 7.38, "HSE06-D3(BJ)": 8.03}}, {"state": "the adsorbed complex", "is": "a minimum off the path, the lowest that was found with the gas whole, which may lie at another site", "energy_eV": -0.41, "lengths_Å": {"Si159–H162": 1.47, "Cl160–Ge11": 3.23, "Si159–Ge11": 3.97}, "stiff_vibrations_per_cm": [2253, 2282], "bonded_neighbours_Å": {"Ge11": "Ge23 2.44, Ge27 2.45, Ge12 2.52", "Si159": "H162 1.47, H163 1.47, Cl161 2.04, Cl160 2.06", "Cl160": "Si159 2.06", "H162": "Si159 1.47"}, "loewdin_charges_e": {"Ge11": 0.21, "Si159": 0.93, "Cl160": -0.2, "H162": -0.07, "mean of all atoms": 0.03}, "gap_eV": {"r²SCAN+rVV10": 1.23, "HSE06-D3(BJ)": 1.62}, "dipole_e_Å": 0.15}, {"state": "the path's start", "is": "a minimum", "energy_eV": -0.32, "lengths_Å": {"Si159–Ge12": 3.81, "H162–Ge11": 2.07, "Si159–H162": 1.51}}, {"state": "the saddle", "is": "a saddle", "energy_eV": 0.05, "lengths_Å": {"Si159–Ge12": 2.75, "H162–Ge11": 1.74, "Si159–H162": 1.64}, "angles_deg": {"H162–Si159–Ge12": 80, "Si159–H162–Ge11": 124}, "imaginary_wavenumber_per_cm": 101, "stiff_vibrations_per_cm": [1444, 2223], "bonded_neighbours_Å": {"Ge11": "H162 1.74, Ge23 2.44, Ge27 2.45, Ge12 2.50, Si159 2.99", "Ge12": "Ge24 2.48, Ge28 2.48, Ge11 2.50, Si159 2.75", "Si159": "H163 1.47, H162 1.64, Cl160 2.05, Cl161 2.10, Ge12 2.75, Ge11 2.99", "H162": "Si159 1.64, Ge11 1.74"}, "loewdin_charges_e": {"Ge11": 0.18, "Ge12": -0.15, "Si159": 0.91, "H162": -0.07, "mean of all atoms": 0.03}, "gap_eV": {"r²SCAN+rVV10": 1.61, "HSE06-D3(BJ)": 1.99}, "dipole_e_Å": -0.13}, {"state": "the path's end", "is": "a minimum", "energy_eV": -1.81, "lengths_Å": {"Si159–Ge12": 2.36, "H162–Ge11": 1.54, "Si159–H162": 3.64}, "stiff_vibrations_per_cm": [2057, 2221], "bonded_neighbours_Å": {"Ge11": "H162 1.54, Ge27 2.44, Ge23 2.44, Ge12 2.50", "Ge12": "Si159 2.36, Ge24 2.45, Ge28 2.46, Ge11 2.50", "Si159": "H163 1.48, Cl160 2.06, Cl161 2.06, Ge12 2.36", "H162": "Ge11 1.54"}, "loewdin_charges_e": {"Ge11": 0.1, "Ge12": -0.06, "Si159": 0.82, "H162": -0.01, "mean of all atoms": 0.03}, "gap_eV": {"r²SCAN+rVV10": 1.79, "HSE06-D3(BJ)": 2.18}, "dipole_e_Å": 0.01}]}, "structures": {"about": "Positions in Å of the reacting groups and the atoms that hold them, with the vacuum along +z. The slab is periodic in its plane, so two bonded atoms may be printed a cell apart. The minima and saddles are r²SCAN+rVV10's.", "the path's start": "Ge11 9.06 8.00 14.98; Ge12 11.48 7.99 15.74; Ge23 8.11 5.95 14.04; Ge24 11.89 6.10 14.12; Ge27 8.10 10.05 14.07; Ge28 11.88 9.90 14.14; Si159 8.57 7.77 18.20; Cl160 9.31 9.58 18.74; Cl161 6.94 7.28 19.31; H162 8.06 7.90 16.78; H163 9.60 6.72 18.30", "the saddle": "Ge11 8.95 7.99 15.01; Ge12 11.39 8.00 15.56; Ge23 8.10 5.93 14.03; Ge24 11.90 6.05 14.10; Ge27 8.09 10.08 14.06; Ge28 11.90 9.96 14.12; Si159 9.87 7.84 17.85; Cl160 10.41 9.73 18.42; Cl161 8.29 7.39 19.16; H162 8.67 7.92 16.73; H163 10.75 6.71 18.21", "the path's end": "Ge11 8.73 8.00 15.32; Ge12 11.23 8.00 15.32; Ge23 8.12 5.99 14.07; Ge24 11.88 5.99 14.07; Ge27 8.12 10.01 14.07; Ge28 11.89 10.02 14.08; Si159 11.76 7.96 17.62; Cl160 11.01 9.65 18.51; Cl161 10.83 6.33 18.47; H162 8.22 8.01 16.77; H163 13.19 7.87 17.99"}, "run_times": ["relaxations with the learned potential PET-MAD and D3(BJ) (158 atoms): 27 s on 8 vCPUs (Intel Xeon).", "search for the step's paths with the learned potential PET-MAD and D3(BJ) (163 atoms): 2,327 s on 16 vCPUs (AMD EPYC).", "r²SCAN+rVV10 relaxation in our DFT code, with the learned potential PET-MAD choosing the steps, 4 runs (158 to 163 atoms): 108 to 300 s each on 16 vCPUs (AMD EPYC).", "r²SCAN+rVV10 single point in our DFT code, with a search for lower electronic states, 7 runs (158 to 163 atoms): 316 to 442 s each on 16 vCPUs (AMD EPYC).", "r²SCAN+rVV10 relaxation of a molecule in our DFT code, with the learned potential PET-MAD choosing the steps (5 atoms): 17 s on 8 vCPUs (AMD EPYC).", "r²SCAN+rVV10 single point of a molecule in our DFT code, with a search for lower electronic states (5 atoms): 21 s on 8 vCPUs (AMD EPYC).", "r²SCAN+rVV10 search for saddles and their ends in our DFT code, with the learned potential PET-MAD choosing the steps (163 atoms): 2,532 s on 16 vCPUs (AMD EPYC).", "rev-vdW-DF2 single point of a molecule in our DFT code, with a search for lower electronic states (5 atoms): 11 s on 8 vCPUs (AMD EPYC).", "RPBE single point of a molecule in our DFT code, with a search for lower electronic states (5 atoms): 7 s on 8 vCPUs (AMD EPYC).", "HSE06-D3(BJ) single point of a molecule in our DFT code, with a search for lower electronic states (5 atoms): 16 s on 8 vCPUs (AMD EPYC).", "rev-vdW-DF2 single point in our DFT code, with a search for lower electronic states (158 atoms): 143 s on 16 vCPUs (AMD EPYC).", "RPBE single point in our DFT code, with a search for lower electronic states (158 atoms): 138 s on 16 vCPUs (AMD EPYC).", "HSE06-D3(BJ) single point in our DFT code, with a search for lower electronic states (158 atoms): 40 s on one H200.", "rev-vdW-DF2 single points on 3 structures in our DFT code, with a search for lower electronic states (163 atoms): 876 s on 16 vCPUs (AMD EPYC).", "RPBE single points on 3 structures in our DFT code, with a search for lower electronic states (163 atoms): 549 s on 16 vCPUs (AMD EPYC).", "HSE06-D3(BJ) single points on 3 structures in our DFT code, with a search for lower electronic states (163 atoms): 120 s on one H200.", "r²SCAN+rVV10 force constants by finite differences in our DFT code, 4 runs (158 to 163 atoms): 803 to 2,925 s each on 16 vCPUs (AMD EPYC).", "r²SCAN+rVV10 force constants by finite differences in our DFT code (5 atoms): 58 s on 8 vCPUs (AMD EPYC).", "single points of a molecule or a capped cluster in HSE06-D3(BJ), ωB97M-V, r²SCAN+rVV10, in a triple-zeta basis, in our DFT code, 2 runs (5 to 21 atoms): 3 to 26 s each on 8 vCPUs (AMD EPYC).", "single points of a molecule or a capped cluster in HSE06-D3(BJ), ωB97M-V, r²SCAN+rVV10, in a triple-zeta basis, in our DFT code, 3 runs (26 atoms): 31 to 48 s each on 16 vCPUs (AMD EPYC, Intel Xeon)."]}